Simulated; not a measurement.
{"material": "Cu₅Sn₄ with Zn on 6 of 15 Cu sites and In on 1 of 12 Sn sites", "family": "alloyed compounds of solder joints and wire bonds", "design": {"compound": "Cu5Sn4", "pad_additive": "Zn", "pad_percent": 40, "solder_additive": "In", "solder_percent": 10}, "formula": "Cu9Zn6Sn11In", "started_from": "a structure of the plain compound from a list of calculated crystals, which a learned potential may have relaxed", "space_group_of_that_start": "C2", "method": "r²SCAN, at 0 K, with the cell and atoms relaxed and without spin–orbit coupling", "check_against_measurements": {"summary": "For plain compounds the change of volume passed its check against diffraction, where differences between two missed by 1.6 percentage points (root mean square, 106 crystals), or 2.1 for those of Fe and Co (19). So did an additive's effect on it in alloys without Fe or Co, missing by 0.8 in 10 series. The heat was compared with calorimetry on 52 crystals, and on 11 additions, whose effects it missed by 3.7 kJ for each mole of atoms, against a bar of 2.5, and the energy above rivals is unchecked.", "properties": {"change of volume": {"bar": "missed, with an error in an additive's effect of 1.01 percentage points in alloys with Fe or Co, the only ones that missed, against a bar of 1 and 1.7 for predicting no change", "least_change_taken_as_resolved": "2.2 percentage points"}, "heat of reaction": {"bar": "missed, with an error in a change of 11 kJ for each mole of atoms, against a bar of 8 and 27 for predicting no change", "least_change_taken_as_resolved": "11.1 kJ/mol of atoms"}}}, "warnings": "The compound is in the lowest of the ordered structures that were tried, which isn't always the one that is known, and it may form only when hot or under pressure. Most measured compounds of Cu, Ni, Fe and Co give out more heat than is calculated, so a positive heat needn't mean that one doesn't form. The rivals are the elements and a list of binary compounds, calculated in the same way, with no solid solutions or ternary compounds. Phonons aren't tested.", "volume_change_on_forming_from_the_solid_elements_percent": -2.62, "heat_of_formation_kJ_per_mole_of_atoms": 0.37, "energy_above_its_rivals_kJ_per_mole_of_atoms": 6.65, "rivals_lowest_mixture_by_shares_of_the_atoms": {"Sn": 0.213, "In": 0.037, "Cu5Zn8": 0.361, "CuSn": 0.389}, "largest_move_of_an_atom_on_relaxing_angstrom": 0.18, "largest_strain_of_the_cells_shape_percent": 1.8, "passes_the_test_of_stability": false, "test_of_stability": "On relaxing, no atom moves by over 0.6 Å and the cell's shape strains by at most 12%. The crystal also lies at most 5 kJ for each mole of atoms above its rivals, or, if the compound without additives already lies above its own rivals, at most 5 kJ more than that.", "volume_cubic_angstrom_per_atom": 18.719, "density_g_per_cm3": 7.836, "structure_before_relaxing": {"cell_angstrom": [[7.4772, 0.0, 0.0], [-3.7386, 6.4867, 0.0], [0.0, -0.0993, 10.3788]], "symbols": ["Cu", "Cu", "Zn", "Zn", "Cu", "Cu", "Cu", "Cu", "Zn", "Zn", "Cu", "Zn", "Cu", "Cu", "Zn", "Sn", "Sn", "Sn", "Sn", "Sn", "Sn", "Sn", "Sn", "Sn", "Sn", "In", "Sn"], "fractional_positions": [[0.32092, 0.0, 0.0], [0.99669, 0.01742, 0.62337], [0.97927, 0.98258, 0.37663], [0.01099, 0.01463, 0.87467], [0.99636, 0.98537, 0.12533], [0.31417, 0.34015, 0.74992], [0.97402, 0.65985, 0.25008], [0.31176, 0.6496, 0.62294], [0.66216, 0.3504, 0.37706], [0.31354, 0.66648, 0.87472], [0.64706, 0.33352, 0.12528], [0.61927, 0.32064, 0.87464], [0.29863, 0.67936, 0.12536], [0.63184, 0.33773, 0.62374], [0.29411, 0.66227, 0.37626], [0.67828, 0.0, 0.0], [0.65138, 0.0, 0.5], [0.94821, 0.32586, 0.75032], [0.62235, 0.67414, 0.24968], [0.95553, 0.6417, 0.98057], [0.31383, 0.3583, 0.01943], [0.97472, 0.66263, 0.51998], [0.31209, 0.33737, 0.48002], [0.32224, 0.98054, 0.73048], [0.34171, 0.01947, 0.26952], [0.67141, 0.70163, 0.75017], [0.96978, 0.29837, 0.24983]]}, "structure_after_relaxing": {"cell_angstrom": [[7.5832, 0.0271, 0.0091], [-3.7681, 6.5182, 0.0103], [0.0125, -0.0762, 10.2037]], "symbols": ["Cu", "Cu", "Zn", "Zn", "Cu", "Cu", "Cu", "Cu", "Zn", "Zn", "Cu", "Zn", "Cu", "Cu", "Zn", "Sn", "Sn", "Sn", "Sn", "Sn", "Sn", "Sn", "Sn", "Sn", "Sn", "In", "Sn"], "fractional_positions": [[0.3235, -0.0134, -0.01152], [0.99966, 0.02308, 0.62525], [0.98454, 0.99109, 0.37852], [0.00988, 0.00928, 0.87339], [1.0002, 0.97947, 0.12545], [0.31783, 0.35546, 0.75886], [0.97137, 0.66145, 0.26535], [0.31037, 0.65406, 0.62391], [0.65831, 0.34661, 0.37846], [0.31218, 0.66486, 0.87416], [0.64532, 0.32705, 0.12452], [0.61936, 0.32286, 0.87332], [0.29032, 0.67318, 0.12549], [0.62885, 0.3375, 0.62421], [0.29688, 0.66443, 0.37794], [0.67793, -0.00442, 0.01005], [0.65256, 0.00058, 0.51195], [0.95162, 0.33039, 0.73637], [0.6256, 0.67392, 0.23251], [0.95486, 0.63842, 0.99263], [0.31286, 0.3468, 0.02993], [0.97349, 0.6636, 0.53408], [0.31518, 0.33975, 0.49072], [0.32081, 0.98976, 0.71937], [0.3375, 0.01647, 0.2553], [0.67122, 0.70394, 0.73631], [0.97011, 0.30382, 0.23346]]}, "additives_sites": "One ordered arrangement, the lowest that the learned potential PET-MAD found on relaxing candidates. It also gave the starting volume.", "run_times": ["search of arrangements with the learned potential PET-MAD (27 atoms): 128 s on 16 vCPUs (Intel Xeon).", "r²SCAN relaxation of the cell (27 atoms): 2,410 s on 16 vCPUs (Intel Xeon).", "r²SCAN relaxation of the cell (27 atoms): 847 s on 60 vCPUs (Intel Xeon).", "r²SCAN bands in the DFT code (27 atoms): 132 s on 60 vCPUs (Intel Xeon)."]}